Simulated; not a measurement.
{"formula": "CsZn2CrI8", "space_group": "R-3", "property": "magnetic ground state among collinear orders", "method": {"name": "r²SCAN+U+rVV10 (U = 1 eV on Cr)", "program": "dft", "known_error": "On oxides and halides with a U in our tests, it told rightly whether a magnet has a net moment or is an antiferromagnet in 158 of 184, missed measured ordered moments by 0.3 μB on average, and gave an order to 10 of 11 that really have none. Its competing phases and elements may have used any of our builds. Put on one zero, their energies agreed within 0.13 meV per atom in nine of ten, but about one magnetic run in fifty ended in another state."}, "notes": ["The moments are spins alone, and a site's is that within a sphere whose radius is about 0.4 of its atom's shortest bond.", "A label such as I2 counts that element's sites, in the structure's order.", "The values with spin–orbit coupling rest on a further run, with no atom moved and the spins started along c. All the others leave it out.", "In our tests on five chlorides and bromides, the gap in r²SCAN with a U was up to 1.5 eV too narrow.", "With spin–orbit coupling a gap in r²SCAN+U+rVV10 is usually too narrow, so it needn't be nearer the real one than the gap without."], "caution": "Some of these results are doubtful; see the notes after them.", "values": {"magnetic_order": "ferromagnetic", "kind_of_order_is_decided_in_this_method": false, "net_moment_μB_per_formula_unit": 3.0, "magnetisation_T": 0.079, "site_moments_μB": {"Cr": 3.22, "I2": -0.05}, "with_spin_orbit": {"sizes_of_spin_moments_μB": {"Cr": 3.24}, "net_spin_moment_μB_per_formula_unit": 3.04}, "without_it_on_the_same_k_points": {"sizes_of_spin_moments_μB": {"Cr": 3.22}, "net_spin_moment_μB_per_formula_unit": 3.0}, "list_of_orders": [{"order": "parallel spins", "energy_meV_per_magnetic_atom": 0}, {"order": "spins opposed in none of the Cr–Cr pairs at 7.07 Å and all at 11.00 Å", "energy_meV_per_magnetic_atom": 0.5}, {"order": "spins opposed in 2/3 of the Cr–Cr pairs at 7.07 Å and 1/3 at 11.00 Å", "energy_meV_per_magnetic_atom": 1.3}, {"order": "spins opposed in 2/3 of the Cr–Cr pairs at 7.07 Å and 2/3 at 11.00 Å", "energy_meV_per_magnetic_atom": 1.4}]}, "structure": {"cell": {"a": 7.075, "c": 30.651}, "sites": [["Cs", "3a", 0, 0, 0], ["Zn", "6c", 0, 0, 0.2442], ["Cr", "3b", 0, 0, 0.5], ["I", "6c", 0, 0, 0.3271], ["I", "18f", 0.0063, 0.3604, 0.2191]], "relaxed_in": "r²SCAN+U+rVV10 (U = 1 eV on Cr)", "starting_structure": "a calculated one from the Alexandria database"}, "ground_state": {"method": "r²SCAN+U+rVV10", "program": "dft", "energy_above_hull_meV_per_atom": 55}, "notes_on_the_results": {"notes": ["By their coarse meshes of k-points, the list's energies can be several meV off.", "The crystal's relaxation moved far from the starting structure.", "The magnetic order is undecided, since the lowest states are too close to rank with confidence. One of them has opposed spins and no net moment, and the values are for another. The spins lie 7.1 Å or more apart and hardly couple, so they would be paramagnetic at all but the lowest temperatures.", "This is the lowest state found from seven collinear starts. The list's distances and energies, per Cr, are from rougher runs with fewer k-points, on the structure relaxed from parallel spins. With the full k-points, and relaxed only where that promised a gain, the best other state lies 0.4 meV per Cr higher. In the rougher runs, an opposed order at +1.3 meV per Cr has a gap in r²SCAN+U+rVV10 that is 0.05 eV wider than parallel spins'."]}}